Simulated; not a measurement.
{"formula": "Y3Ag4Si4", "space_group": "Immm", "property": "Bader charges", "method": {"name": "r²SCAN, with Bader's analysis of the density", "program": "our DFT code", "known_error": "In our tests on over 100 crystals, our DFT code's and VASP's mean charges of an element differed by 0.01 e in the median, and by about 0.3 e at most, in perchlorates, where our DFT code's match a calculation with all the electrons."}, "notes": ["Sites are numbered by element in the order of the structure's list, and are given only where an element's atoms differ by 0.05 e or more.", "A Bader charge is not an oxidation state: in a salt it's usually smaller, and in an alloy it also counts how the atoms share the space.", "Our own script averages the atoms' charges, and gives any maximum of the density on a bond between two like atoms of a non-metal or metalloid to those atoms.", "Electrons between the atoms, as in an electride, count as an atom's unless the density has a maximum there."], "structure": {"cell": {"a": 4.055, "b": 4.2, "c": 25.613}, "sites": [["Y", "2a", 0, 0, 0], ["Y", "4j", 0.5, 0, 0.3526], ["Ag", "4i", 0, 0, 0.2516], ["Ag", "4j", 0.5, 0, 0.0935], ["Si", "4i", 0, 0, 0.4545], ["Si", "4j", 0.5, 0, 0.1881]], "relaxed_in": "r²SCAN", "starting_structure": "a calculated one from the Alexandria database"}, "values": {"mean_charges_e": {"Y": 1.75, "Ag": -0.72, "Si": -0.59}, "charges_of_unlike_sites_e": {"Ag1": -0.39, "Ag2": -1.05, "Si1": -0.67, "Si2": -0.52}, "mean_basin_volumes_Å3": {"Y": 16.1, "Ag": 21.5, "Si": 20.9}}, "ground_state": {"method": "r²SCAN", "program": "our DFT code", "energy_above_hull_meV_per_atom": 45, "magnetic_order": "none"}, "notes_on_the_results": {"notes": ["The remaining notes are on the crystal's structure and ground state.", "Another structure of this formula, one built by analogy with a form of Y₃Cu₄Si₄, in space group Immm too but with its atoms arranged differently, lies 40 meV per atom below the crystal."]}, "run_times": {"this_property": ["Our DFT code, r²SCAN single point with Bader charges (11 atoms, 392 k-points): 49 s on 4 vCPUs (Intel Xeon)."]}}